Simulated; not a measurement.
{"formula": "Y6RuIn2", "space_group": "Pmm2", "property": "Bader charges", "method": {"name": "r²SCAN, with Bader's analysis of the density", "program": "our DFT code", "known_error": "In our tests on over 100 crystals, our DFT code's and VASP's mean charges of an element differed by 0.01 e in the median, and by about 0.3 e at most, in perchlorates, where our DFT code's match a calculation with all the electrons."}, "notes": ["Sites are numbered by element in the order of the structure's list, and are given only where an element's atoms differ by 0.05 e or more.", "A Bader charge is not an oxidation state: in a salt it's usually smaller, and in an alloy it also counts how the atoms share the space.", "Our own script averages the atoms' charges, and gives any maximum of the density on a bond between two like atoms of a non-metal or metalloid to those atoms.", "Electrons between the atoms, as in an electride, count as an atom's unless the density has a maximum there.", "The remaining notes are on the crystal's structure and ground state.", "r²SCAN can give a metal moments that are too large, or that the real one lacks, and can choose the wrong order."], "caution": "The crystal's structure or ground state is in some doubt; see the notes after the results.", "structure": {"cell": {"a": 3.926, "b": 14.882, "c": 8.582}, "sites": [["Y", "1a", 0, 0, 0], ["Y", "1b", 0, 0.5, 0.4981], ["Y", "1c", 0.5, 0, 0.3584], ["Y", "1d", 0.5, 0.5, 0.8649], ["Y", "2g", 0, 0.1983, 0.4008], ["Y", "2g", 0, 0.2987, 0.899], ["Y", "2h", 0.5, 0.1178, 0.7193], ["Y", "2h", 0.5, 0.379, 0.2176], ["Ru", "1a", 0, 0, 0.5854], ["Ru", "1b", 0, 0.5, 0.1181], ["In", "2h", 0.5, 0.1661, 0.0992], ["In", "2h", 0.5, 0.333, 0.6003]], "relaxed_in": "r²SCAN", "starting_structure": "a calculated one from the Alexandria database"}, "values": {"mean_charges_e": {"Y": 1.28, "Ru": -3.2, "In": -2.25}, "charges_of_unlike_sites_e": {"Y1": 1.3, "Y2": 1.37, "Y3": 1.23, "Y4": 1.24, "Y5": 1.35, "Y6": 1.3, "Y7": 1.23, "Y8": 1.24}, "mean_basin_volumes_Å3": {"Y": 20.5, "Ru": 40.3, "In": 43.8}}, "ground_state": {"method": "r²SCAN", "program": "our DFT code", "energy_above_hull_meV_per_atom": 34, "magnetic_order": "ferromagnetic", "kind_of_order_is_decided_in_this_method": false}, "notes_on_the_results": {"notes": ["The remaining notes are on the crystal's structure and ground state.", "The crystal's relaxation began in space group P-62m with 9 atoms in the primitive cell, and didn't keep that symmetry.", "The magnetic order is undecided, since the lowest states are too close to rank with confidence."]}, "run_times": {"this_property": ["Our DFT code, r²SCAN single point with Bader charges (18 atoms, 168 k-points, spin-polarised): 4.0 min on 16 vCPUs (AMD EPYC)."]}}